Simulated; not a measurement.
{"formula": "Y3Ir2Pd", "space_group": "P4/mmm", "property": "electric field gradients and quadrupole couplings", "method": {"name": "r²SCAN", "program": "our DFT code", "known_error": "These runs use our DFT code's usual PAW data, as the ground state did."}, "notes": ["The gradients are for atoms at rest. Vzz is the tensor's principal value of largest size. A coupling is the size of eQVzz/h, for the isotope's tabulated quadrupole moment Q (Stone, IAEA, INDC(NDS)-0833, 2021). A site's number counts its element's sites in the structure's order.", "Spin–orbit coupling is left out, which can move the gradients at and beside Ir. In our tests it moved some heavy elements' by next to nothing, and Bi's in Bi₂Se₃ by over half.", "The gradients are those of the magnetic state, whose order, uneven filling of the orbitals or slight distortion can give a site a gradient or an asymmetry that the structure's symmetry forbids. Where it makes a site's atoms differ, the largest is given. An NQR line leaves out the hyperfine field of that order, which would split it."], "caution": "Some of these results are doubtful; see the notes after them.", "structure": {"cell": {"a": 3.403, "c": 10.59}, "sites": [["Y", "1a", 0, 0, 0], ["Y", "2g", 0, 0, 0.3257], ["Ir", "2h", 0.5, 0.5, 0.1665], ["Pd", "1d", 0.5, 0.5, 0.5]], "relaxed_in": "r²SCAN", "starting_structure": "a calculated one from the Alexandria database"}, "values": {"sites": {"Y1": {"Vzz_1e21_V_per_m2": -1.93, "asymmetry": 0.0}, "Y2": {"Vzz_1e21_V_per_m2": -1.21, "asymmetry": 0.0}, "Ir": {"Vzz_1e21_V_per_m2": 3.36, "asymmetry": 0.0, "Vzz_axis": "along c", "isotope": "191Ir", "quadrupole_coupling_size_MHz": 66.4, "highest_NQR_line_MHz": 33.2}, "Pd": {"Vzz_1e21_V_per_m2": -1.1, "asymmetry": 0.0, "isotope": "105Pd", "quadrupole_coupling_size_MHz": 17.5, "highest_NQR_line_MHz": 5.26}}}, "ground_state": {"method": "r²SCAN", "program": "our DFT code", "energy_above_hull_meV_per_atom": 13, "magnetic_order": "antiferromagnetic", "kind_of_order_is_decided_in_this_method": false}, "notes_on_the_results": {"notes": ["At Ir, a coarser mesh of k-points changes the gradient by 12%.", "By Löwdin's projections in our DFT code, Ir's d orbitals hold 8.14 electrons, and dxy + dx²−y² − (dxz + dyz)/2 − dz² is −0.06, with z along the axis of Vzz. These counts move charge from anions to cations, so they compare only between sites with like neighbours, and to about 0.03 electron. A positive imbalance makes Vzz more positive, but uneven p orbitals, which aren't counted, often outweigh it.", "The gradient at Pd is what is left of large parts that cancel. In our repeats of gradients over 0.3 × 10²¹ V/m² that passed our other checks, our DFT code's and VASP's sizes differed by over a quarter at 3 of 36 sites of Pd.", "The gradient at Ir is less sure than the known error says.", "At Y1, Y2 and Pd, a coarser mesh of k-points may change the gradient by up to a quarter, or by 0.04 × 10²¹ V/m² where it is small.", "The remaining notes are on the crystal's structure and ground state.", "Another structure of this formula, one from Alexandria in space group Cmmm, lies 5 meV per atom below the crystal.", "The magnetic order is undecided, since the lowest states are too close to rank with confidence. DFT often gives a metal weak moments that the real one lacks, so this one's may not be real."]}, "run_times": {"this_property": ["Our DFT code, r²SCAN single point with electric field gradients (12 atoms, 784 k-points, spin-polarised): 4.0 min on 4 vCPUs (Intel Xeon).", "Our DFT code, r²SCAN single point with electric field gradients on a coarser k-mesh as a check (12 atoms, 400 k-points, spin-polarised): 3.5 min on 4 vCPUs (Intel Xeon).", "Our DFT code, r²SCAN single point (12 atoms, 400 k-points, spin-polarised): 28 s on 16 vCPUs (Intel Xeon).", "Together these used 37 vCPU-minutes."]}}